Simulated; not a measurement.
{"film": "amorphous InGaZnO₄ of low density (4.75 g/cm³)", "defect": "one Cl in place of an O", "series": "Cl atoms in place of O in amorphous InGaZnO₄ of low density (4.75 g/cm³), from site to site", "method": "Plane-wave PAW DFT in our DFT code, at the one k-point (¼, ¼, ¼) and at the film's own fixed lattice. r²SCAN found the structures, with the middle of a smooth cutoff at 330 eV in the searches and then at 540 eV. HSE06, DD-PBE0 and HISS are single points at those structures, at 510 eV. DD-PBE0 has 1/ε∞ = 0.337 of exact exchange, by the film's calculated ε∞, and HISS is a double range-separated hybrid. An even number of electrons was relaxed without spin, and then tested for a lower magnetic state in r²SCAN, but not in the hybrids. \"HSE06, relaxed\" is no single point, but has each structure converged again in HSE06. At each charge DFT relaxed starting structures about the site. Where a first round of those gave a form of the wanted sort, with an even number of electrons, a learned potential proposed more. The lowest form of that sort was taken, which needn't be the lowest in the cell. Where hops were searched, it then settled, step by step, into any lower minimum that it reaches with its charge kept, either over less than 0.2 eV or, if that minimum is no hop away, by a way no higher than its lowest hop. The film wasn't annealed about it. At +1 it's the ion Cl⁻ at the chosen O's site, or within 2.5 Å of it. At −1, r²SCAN searched for a form that traps two further electrons on metals, of which one lies within 4.2 Å of that site or of the ion. Where there is none, or the level (+1/−1) lies over the conduction edge, it's a shallow donor as far as this search shows, and any such trap is at most metastable. Its starts had the ion at or beside its site, so that form and level are for an ion that has had no time to diffuse away. Parting into a neutral vacancy and a distant ion is often lower, and is estimated apart, where both were calculated. That adds the vacancy's formation energy to that of the added ion that is its cell's lowest in r²SCAN, with no interaction or barrier. Charge 0 wasn't searched, since all three traps of one electron that we tested gave it to the band in a larger cell. A formation energy has the Fermi level at the same method's conduction edge, counts Cl from ½Cl₂ and O from ½O₂ at rest, and has Kumagai and Oba's correction for a charge's images. A level (q/q′) is the Fermi level at which those charges' lowest forms tie. Unless they say otherwise, levels are counted from the same method's conduction edge in the perfect cell, with its atoms at rest, so a positive one is in the band. The valence edge is that cell's highest filled level, and a level under it means that the holes would rather be in the band. Two charges' forms may lie at different places, and what is calculated from both then includes the energy of that move. The edges are from a 2×2×2 mesh through Γ. Electrons that spread over more than a quarter of the atoms are the band's, and give no value. Atoms' charges and spins, lengths and harmonic wavenumbers are r²SCAN's, the last with all but the defect's own atoms held. A free energy adds the ideal gases, those atoms' modes and an O₂'s spin states, less the chosen O's three modes for each O of the film that those atoms include or replace, and no other change in the film's vibrations or edges. To see whether the glass itself had relaxed, each of r²SCAN's forms was undone and relaxed, which can miss a gain. A form one hop away wasn't, and may include one. It's the end of a hop that was recorded, and others may end lower. In, Ga and Zn count as bonded to O, F or N within 2.65, 2.35 and 2.5 Å, and to Cl within 0.35 more. Two anions are bonded within 2.1 Å, or 2.3 with Cl. A metal's count of O leaves out an added O₂. Its bond to O is broken or made if it passes that length by 0.15 Å on both sides. Coordinates are in Å from the middle of the defect's anions, or from the O that has most of a lone hole, as are a form's distances to the chosen site and to other forms. The film's change leaves out any atom that is added or taken out, with its bonds.", "film's_making": "The film is modelled by 8 cubic, periodic and stoichiometric cells of 168 atoms, with no surface and no hydrogen of their own. A learned potential cooled each from a melt, at 10 K/ps from 1,900 to 700 K, in a swollen box that it then released, which left it less dense, with wider voids. r²SCAN relaxed the cells to zero pressure, though a cube keeps a shear stress of about 1 GPa, and aged them: it put a vacancy (neutral, and +2) or a proton at each O, or a hydride beside each metal atom, relaxed, undid that and relaxed again, and kept any form that was over 0.04 eV lower with no O–O or metal–metal bond. A wider search can still find lower ones. A sputtered or ALD film isn't made so, and its structure may differ.", "known_errors": "At 30 sites of ten such defects in three compositions, r²SCAN's search was repeated with up to twice the starts and other random shakes. Of their 55 forms, 51 kept their energy within 0.05 eV. The other four differed by 0.3 to 0.5 eV (20 to 35% of r²SCAN's mean gap), two each way, so a search can miss a lower form. The two that fell were among the five traps beside F or Cl, so the level (+1/−1) may well be too high, there by 0.15 eV. In cells four times as large, relaxed again in r²SCAN at the lower cutoff and with no new search, 55 formation energies moved by 0.13 eV, and 39 levels by 0.12 (root mean squares; both about 9% of that gap). Those of charged added O, of two holes and of two trapped electrons moved by up to 0.5. At the same structures, 16 r²SCAN levels differed in VASP by 0.04 eV, and 47 formation energies by 0.08 (root mean squares; 3 and 6% of that gap). At 15 sites this defect's formation energy at +1 was higher there, by 0.13 eV (9%) on average, for a reason that we haven't traced. From each method's conduction edge, 27 two-electron levels of added O, and of N, F or Cl in an O's place, lay on average 0.60 eV higher in r²SCAN than in the RPA with G₀W₀'s edge, and 0.42 higher in HSE06 (20 and 14% of G₀W₀'s gap). DD-PBE0's and HISS's differed from the RPA's by 2 and 4% of it (root mean squares).", "lab_check": "No energy or level of this defect in an amorphous film was compared with a measurement, so those and their trends with composition are unchecked. In crystals, the enthalpies of making ZnCl₂, GaCl₃ and InCl₃ from their metals' oxides and Cl₂, with O₂ given off, were compared with measured ones, at 298 K and with r²SCAN's harmonic modes. HSE06's were 0.06 eV off for each Cl (a root mean square; 25% of these small enthalpies), within our bar of 0.2 eV, r²SCAN's 28%, DD-PBE0's 24% and HISS's 9%. HSE06's changes between metals were off by 12% of the measured changes, within our bar of 50%. None has dispersion, which would lower these open crystals, so errors may cancel there. HSE06's gap of amorphous InGaZnO₄ is 21% under measured ones, and DD-PBE0's and HISS's are 8 to 9% over.", "cell": {"atoms": "In24 Ga24 Zn24 O96", "side_Å": 13.91, "film's_density_g/cm³": 4.75}, "site": "cell 2, site 135 (GaZn2), an O that was chosen at random, apart from its cell's others", "that_O_in_the_perfect_film": {"its_metals_(and_how_many_O_each_has)": "Ga at 1.80 Å (4 O), Zn at 1.91 Å (4 O), Zn at 2.10 Å (4 O)", "Bader_charge_e": -1.29, "electron's_potential_energy_over_the_mean_at_O_eV": 0.09, "atoms_within_3.5_Å_of_it_xyz": "O 0.00 0.00 0.00; Ga -0.30 0.29 -1.75; Zn -1.47 -0.07 1.22; Zn 1.83 0.90 0.49; O 1.10 2.64 -0.04; In -0.98 2.84 -0.15; O -1.86 -0.60 -2.36; O 1.24 0.67 -2.72; O -1.97 1.87 1.45; O -0.83 2.07 -2.15; O -2.95 -1.21 0.51; O 2.53 0.06 2.15; O 3.29 0.26 -0.66"}, "cell's_gap_eV": {"r²SCAN": 1.58, "HSE06": 2.71, "DD-PBE0": 4.26, "HISS": 3.59, "HSE06, relaxed": 2.72}, "calculated_static_permittivity_in_the_correction": 8.0, "charges": [{"charge": "+1", "starting_structures": "22", "it_is": "a chloride ion", "its_anions": [{"atom": "Cl", "its_metals_(and_how_many_O_each_has)": "Ga at 2.26 Å (3 O), Zn at 2.42 Å (3 O)", "Bader_charge_e": -0.61}], "from_the_chosen_site_Å": 0.65, "film's_change": {"furthest_move": "Zn by 0.72 Å", "move_over_0.5_Å": "1 Zn", "bonds_made": "1 Ga–O and 1 Zn–O"}, "atoms_within_3.5_Å_xyz": "Cl 0.00 0.00 0.00; Ga -0.41 0.89 -2.04; Zn -1.97 0.58 1.28; Zn 2.24 2.02 0.57; O -2.02 0.05 -2.47; O -3.20 -0.59 0.41; O 1.18 1.19 -2.86; O 2.50 0.76 2.10; O 1.01 3.31 -0.15", "its_own_atoms'_wavenumbers_cm⁻¹": [269, 194, 113], "formation_energy_eV": {"r²SCAN": 0.87, "HSE06": 1.21, "DD-PBE0": 1.81, "HISS": 1.65, "HSE06, relaxed": 1.23}, "of_which_the_images'_correction_in_r²SCAN_eV": 0.12, "to_add_for_a_free_energy_eV": {"against": "1 bar of Cl₂ and 0.2 bar of O₂", "100 °C": -0.05, "250 °C": -0.08}}, {"charge": "−1", "starting_structures": "37, of which 18 shared their charge with a band, or had no bond to hold it and 2 trapped their charge on other atoms", "it_is": "a chloride ion, with two electrons trapped near it", "its_anions": [{"atom": "Cl", "its_metals_(and_how_many_O_each_has)": "Zn at 2.31 Å (3 O), Ga at 2.66 Å (3 O)", "Bader_charge_e": -0.66}], "trapped_electrons": {"of_the_highest_filled_level": "Ga with 3 O has 18% (and gains 0.56 e), In with 4 O has 17% (and gains 0.55 e)", "closest_of_those_metals": "Ga–In at 2.59 Å, against 3.09 in the perfect film"}, "from_the_chosen_site_Å": 0.87, "film's_change": {"furthest_move": "O by 1.31 Å", "move_over_0.5_Å": "1 O and 1 Zn", "bonds_broken": "1 In–O", "bonds_made": "2 Zn–O"}, "atoms_within_3.5_Å_xyz": "Cl 0.00 0.00 0.00; Zn -1.90 0.72 1.10; Ga -0.81 1.51 -2.03; Zn 2.13 2.15 0.39; O 2.47 0.94 1.93; O -3.25 -0.44 0.30; O -2.15 0.27 -2.54; O 1.05 1.72 -2.71; O -1.10 -2.37 2.26", "its_own_atoms'_wavenumbers_cm⁻¹": [226, 135, 103], "trapped_electrons'_Kohn–Sham_level_from_the_conduction_edge_eV": {"r²SCAN": -0.29, "HSE06": -0.92, "DD-PBE0": -2.21, "HISS": -1.43, "HSE06, relaxed": -1.0}, "formation_energy_eV": {"r²SCAN": 2.07, "HSE06": 1.98, "DD-PBE0": 1.41, "HISS": 1.88, "HSE06, relaxed": 1.96}, "of_which_the_images'_correction_in_r²SCAN_eV": 0.16, "to_add_for_a_free_energy_eV": {"against": "1 bar of Cl₂ and 0.2 bar of O₂", "100 °C": -0.07}}], "between_the_charges'_forms_in_r²SCAN_Å": {"+1 and −1": 0.3}, "levels_from_the_conduction_edge_eV": {"(+1/−1)": {"r²SCAN": 0.6, "HSE06": 0.39, "DD-PBE0": -0.2, "HISS": 0.11, "HSE06, relaxed": 0.36}}, "stablest_of_these_charges_at_the_conduction_edge,_before_any_hop": {"r²SCAN": "+1", "HSE06": "+1", "DD-PBE0": "−1", "HISS": "+1", "HSE06, relaxed": "+1"}, "those_methods_agree_on_it": false, "formation_energy_of_this_site's_bare_vacancy,_before_any_settling_elsewhere,_by_charge_eV": {"+2": {"r²SCAN": 4.94, "HSE06": 5.29, "DD-PBE0": 6.67, "HISS": 6.29, "HSE06, relaxed": 5.33}, "0": {"r²SCAN": 3.35, "HSE06": 3.23, "DD-PBE0": 3.35, "HISS": 3.56, "HSE06, relaxed": 3.23}}, "energy_of_filling_it_from_½Cl₂,_with_electrons_at_the_conduction_edge_eV": {"from charge 0 to +1": {"r²SCAN": -2.48, "HSE06": -2.02, "DD-PBE0": -1.54, "HISS": -1.91, "HSE06, relaxed": -2.0}, "from charge +2 to +1": {"r²SCAN": -4.07, "HSE06": -4.08, "DD-PBE0": -4.85, "HISS": -4.64, "HSE06, relaxed": -4.1}}, "if_it_parts_into_that_vacancy_and_a_distant_ion": {"added_ions_compared_in_this_cell": 1, "formation_energy_of_the_lowest_at_−1_eV": {"r²SCAN": -1.61, "HSE06": -1.74, "DD-PBE0": -2.36, "HISS": -2.12, "HSE06, relaxed": -1.77}, "its_sum_with_the_neutral_vacancy's_eV": {"r²SCAN": 1.73, "HSE06": 1.49, "DD-PBE0": 0.99, "HISS": 1.44, "HSE06, relaxed": 1.46}, "that_sum_over_the_searched_form_at_−1_eV": {"r²SCAN": -0.34, "HSE06": -0.49, "DD-PBE0": -0.42, "HISS": -0.44, "HSE06, relaxed": -0.5}, "level_(+1/−1)_with_that_sum,_from_the_conduction_edge_eV": {"r²SCAN": 0.43, "HSE06": 0.14, "DD-PBE0": -0.41, "HISS": -0.11, "HSE06, relaxed": 0.11}}, "repeats": [{"method": "r²SCAN in VASP 6.6.1, with its usual PAW potentials (In_d, Ga_d, Zn, O and Cl), at 600 eV and at the same k-point and structures. Where a filled level lies within 0.5 eV of the conduction edge, the lower of a singlet and a triplet is taken. A charged cell's PBEsol start warns of BRMIX, as it begins from neutral atoms. The gases, the alignment, the gap and the edge are VASP's own, the last two from a run at Γ alone.", "cell's_gap_eV": 1.55, "formation_energy_by_charge_eV": {"+1": 0.94, "−1": 2.14}, "level_(+1/−1)_from_the_conduction_edge_eV": 0.6}], "notes": ["At charge −1, in r²SCAN, the highest filled level lies over the conduction edge or within 0.3 eV of it, so in a larger cell the band may take its electrons.", "In r²SCAN, HSE06, HISS and relaxed HSE06 it's a shallow donor here, unless the ion can leave its site behind, and this form at −1 is at most metastable."], "note_on_the_runs": "A run of rough relaxations has up to four, with the time of all and the steps of the longest.", "run_times": ["rough r²SCAN relaxations of a search, in our DFT code, 21 runs (168 atoms): 120 to 2,355 s each on 4 vCPUs (AMD EPYC, Intel Xeon).", "relaxations with a learned potential, and not DFT (168 atoms): 6 s on one shared H100.", "r²SCAN relaxation and single point, in our DFT code, 2 runs (168 atoms): 197 to 322 s each on 8 vCPUs (AMD EPYC, Intel Xeon).", "single points in HSE06, DD-PBE0, HISS, with the search for lower states, in our DFT code, 2 runs (168 atoms): 46 to 58 s each on one H100.", "HSE06 relaxation and single point, in our DFT code, 2 runs (168 atoms): 25 to 33 s each on one H100.", "r²SCAN force constants by finite differences, in our DFT code, 3 runs (168 atoms): 271 to 362 s each on 8 vCPUs (AMD EPYC, Intel Xeon).", "the molecule Cl₂ in each method, with its modes, in our DFT code (2 atoms): 190 s on 8 vCPUs (Intel Xeon).", "the molecule O₂ in each method, in our DFT code (2 atoms): 75 s on one H200.", "rough r²SCAN relaxations of a search, in our DFT code (168 atoms): 14 s on one H200.", "r²SCAN relaxation and single point, in our DFT code (168 atoms): 16 s on one H200.", "single points in HSE06, DD-PBE0, HISS, with the search for lower states, in our DFT code (168 atoms): 40 s on one H200.", "HSE06 relaxation and single point, in our DFT code (168 atoms): 22 s on one H200.", "single points in r²SCAN, HSE06, DD-PBE0, HISS, with the search for lower states, in our DFT code (168 atoms): 138 s on one H200.", "single points in HSE06, with the search for lower states, in our DFT code (168 atoms): 42 s on one H200."]}